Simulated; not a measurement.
{"formula": "MgCrP2O7", "space_group": "P-1", "property": "electric field gradients and quadrupole couplings", "method": {"name": "r²SCAN+U (U = 1 eV on Cr)", "program": "dft", "known_error": "In our tests on 74 crystals, none a known magnet or with a U, 83 quadrupole couplings lay typically 10% from the measured ones, but small ones can be far off, and in four salts with nearly degenerate d orbitals Fe's Mössbauer splittings were mostly 1.6 to 3 times too large."}, "notes": ["The gradients are for atoms at rest. Vzz is the tensor's principal value of largest size. A coupling is the size of eQVzz/h, for the isotope's tabulated quadrupole moment Q (Stone, IAEA, INDC(NDS)-0833, 2021). A site's number counts its element's sites in the structure's order.", "The gradients are those of the magnetic state, whose order, uneven filling of the orbitals or slight distortion can give a site a gradient or an asymmetry that the structure's symmetry forbids. Where it makes a site's atoms differ, the largest is given. An NQR line leaves out the hyperfine field of that order, which would split it.", "The remaining notes are on the crystal's structure and ground state.", "In our tests on oxides, the gap in r²SCAN with a U missed measured ones by 0.5 eV on average, and was about as often too wide as too narrow.", "r²SCAN+U can choose the wrong magnetic order, or give one to a crystal that really has none."], "caution": "The crystal's structure or ground state is in some doubt; see the notes after the results.", "values": {"sites": {"Mg": {"Vzz_1e21_V_per_m2": 1.92, "asymmetry": 0.35, "Vzz_axis": "at 89° to its shortest bond (to O)", "isotope": "25Mg", "quadrupole_coupling_size_MHz": 9.24, "highest_NQR_line_MHz": 2.71}, "Cr": {"Vzz_1e21_V_per_m2": 1.21, "asymmetry": 0.31, "isotope": "53Cr", "quadrupole_coupling_size_MHz": 4.39, "highest_NQR_line_MHz": 2.23}, "P1": {"Vzz_1e21_V_per_m2": 4.36, "asymmetry": 0.23}, "P2": {"Vzz_1e21_V_per_m2": 7.09, "asymmetry": 0.29}, "O1": {"Vzz_1e21_V_per_m2": 8.94, "asymmetry": 0.3, "isotope": "17O", "quadrupole_coupling_size_MHz": 5.54, "highest_NQR_line_MHz": 1.63}, "O2": {"Vzz_1e21_V_per_m2": 9.08, "asymmetry": 0.48, "isotope": "17O", "quadrupole_coupling_size_MHz": 5.62, "highest_NQR_line_MHz": 1.62}, "O3": {"Vzz_1e21_V_per_m2": 9.46, "asymmetry": 0.42, "isotope": "17O", "quadrupole_coupling_size_MHz": 5.86, "highest_NQR_line_MHz": 1.7}, "O4": {"Vzz_1e21_V_per_m2": 13.6, "asymmetry": 0.34, "isotope": "17O", "quadrupole_coupling_size_MHz": 8.39, "highest_NQR_line_MHz": 2.46}, "O5": {"Vzz_1e21_V_per_m2": 9.52, "asymmetry": 0.36, "isotope": "17O", "quadrupole_coupling_size_MHz": 5.89, "highest_NQR_line_MHz": 1.72}, "O6": {"Vzz_1e21_V_per_m2": 8.95, "asymmetry": 0.63, "isotope": "17O", "quadrupole_coupling_size_MHz": 5.54, "highest_NQR_line_MHz": 1.56}, "O7": {"Vzz_1e21_V_per_m2": 9.55, "asymmetry": 0.32, "isotope": "17O", "quadrupole_coupling_size_MHz": 5.91, "highest_NQR_line_MHz": 1.74}}}, "structure": {"cell": {"a": 6.268, "b": 6.345, "c": 7.19, "alpha": 69.78, "beta": 74.92, "gamma": 81.34}, "sites": [["Mg", "2i", 0.0658, 0.2118, 0.3077], ["Cr", "2i", 0.3218, 0.409, 0.7234], ["P", "2i", 0.1691, 0.7107, 0.2659], ["P", "2i", 0.3877, 0.8635, 0.8201], ["O", "2i", 0.0094, 0.5575, 0.2537], ["O", "2i", 0.0551, 0.8694, 0.3852], ["O", "2i", 0.2462, 0.7183, 0.7716], ["O", "2i", 0.256, 0.8755, 0.0446], ["O", "2i", 0.3743, 0.1051, 0.6884], ["O", "2i", 0.3548, 0.564, 0.3537], ["O", "2i", 0.3825, 0.2387, 0.1619]], "relaxed_in": "r²SCAN+U (U = 1 eV on Cr)", "starting_structure": "a calculated one from the Materials Project"}, "ground_state": {"method": "r²SCAN+U", "program": "dft", "energy_above_hull_meV_per_atom": 41, "magnetic_order": "antiferromagnetic"}, "notes_on_the_results": {"notes": ["The remaining notes are on the crystal's structure and ground state.", "Another structure of this formula, one from the Materials Project in space group P-1 too but with its atoms arranged differently, lies 30 meV per atom below the crystal.", "The electrons with a U may settle in several states, and this is the lowest that a search found in this cell."]}, "run_times": {"this_property": ["r²SCAN+U single point with electric field gradients (22 atoms, 168 k-points, spin-polarised): 65 s on 16 vCPUs (AMD EPYC)."]}}